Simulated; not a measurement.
{"formula": "Ba2CoSbO6", "space_group": "C2/m", "property": "relaxed structure and formation energy", "method": {"name": "r²SCAN+U (U = 2.3 eV on Co)", "program": "dft", "known_error": "On oxides and halides with a U in our tests, it missed measured formation enthalpies by 0.03 eV per atom and volumes by 1% on average. Its competing phases and elements may have used any of our builds. Put on one zero, their energies agreed within 0.13 meV per atom in nine of ten, but about one magnetic run in fifty ended in another state."}, "notes": ["A learned potential took the relaxation's first steps, and DFT finished it. No distortion of lower symmetry was looked for, except any that an order of spins or orbitals brings, so the crystal may be unstable against one.", "The values with spin–orbit coupling rest on a further run, with no atom moved and the spins started along c. All the others leave it out.", "The hull is built from a list of measured and predicted phases of these elements, in the same method. Most of those were relaxed by a learned potential and then loosely by DFT, which in a few left the potential's cell as it was.", "The energies of the metals with a U, and of O₂, F₂ and Cl₂, each have a shift that is fitted to measured formation enthalpies.", "A label such as Ba1 counts that element's sites, in the structure's order.", "The formation energy is relative to bcc Ba, Co's fitted energy, rhombohedral Sb and O₂'s fitted energy.", "Our list of phases has no other structure of this formula, so none was compared.", "Its gap is called direct or indirect in the zone of the magnetic cell, which is twice as large as the crystal's primitive cell and folds its bands.", "In our tests on oxides, the gap in r²SCAN with a U missed measured ones by 0.5 eV on average, and was about as often too wide as too narrow.", "r²SCAN+U can choose the wrong magnetic order, or give one to a crystal that really has none."], "caution": "Some of these results are doubtful; see the notes after them.", "structure": {"cell": {"a": 9.926, "b": 5.833, "c": 10.168, "beta": 110.03}, "sites": [["Ba", "4i", 0.1295, 0, 0.396], ["Ba", "4i", 0.2921, 0, 0.8597], ["Co", "2a", 0, 0, 0], ["Co", "2d", 0, 0.5, 0.5], ["Sb", "4i", 0.4038, 0, 0.2288], ["O", "4i", 0.1916, 0, 0.1287], ["O", "4i", 0.3956, 0, 0.6302], ["O", "8j", 0.0584, 0.2552, 0.8845], ["O", "8j", 0.1207, 0.278, 0.6285]], "relaxed_in": "r²SCAN+U (U = 2.3 eV on Co)", "before_relaxation": {"source": "a guess, made by putting other elements into another crystal's structure, and relaxing or resizing it with learned potentials", "space_group": "C2/m", "cell": {"a": 9.961, "b": 5.796, "c": 10.125, "beta": 109.48}, "sites": [["Ba", "4i", 0.1279, 0, 0.3927], ["Ba", "4i", 0.2932, 0, 0.8625], ["Co", "2a", 0, 0, 0], ["Co", "2d", 0, 0.5, 0.5], ["Sb", "4i", 0.403, 0, 0.2287], ["O", "4i", 0.1936, 0, 0.1305], ["O", "4i", 0.3971, 0, 0.6308], ["O", "8j", 0.0575, 0.2533, 0.8839], ["O", "8j", 0.1198, 0.2774, 0.6264]]}}, "values": {"formation_energy_eV_per_atom": -2.268, "energy_above_hull_meV_per_atom": 0, "band_gap_eV": 1.36, "gap_is_direct": true, "least_direct_gap_eV": 1.36, "density_g_per_cm3": 6.62, "volume_Å3_per_atom": 13.83, "magnetic_order": "antiferromagnetic", "kind_of_order_is_decided_in_this_method": true, "net_moment_μB_per_formula_unit": 0.0, "formation_energy_with_spin_orbit_eV_per_atom": -2.264, "band_gap_with_spin_orbit_eV": 1.35, "dimensions_of_bonding": 3, "is_polar": false, "nearest_neighbours_Å": {"Co–O": 1.9, "Sb–O": 1.95, "Ba–O": 2.84}, "neighbours": {"Ba1": "12 O at 2.88 to 3.19 Å [BaO₁₂ anticuboctahedron]", "Ba2": "12 O at 2.84 to 3.22 Å [BaO₁₂ cuboctahedron]", "Co1": "6 O (2 at 1.90 and 4 at 2.10 Å) [CoO₆ octahedron, uneven bonds]", "Co2": "6 O at 1.94 Å [CoO₆ octahedron, angles 84 to 96°]", "Sb": "6 O (2 at 1.95, 1 at 2.00 and 3 at 2.02 Å) [SbO₆ octahedron, angles 80 to 95°]", "O1, O2, O3 and O4": "1 Co at 1.90 to 2.10 Å, 1 Sb at 1.95 to 2.02 Å (Co–O–Sb 82 to 175°) and 4 Ba at 2.84 to 3.22 Å"}, "shortest_distances_of_other_pairs_Å": {"Co–Sb": 2.59, "Ba–Sb": 3.43, "Ba–Co": 3.46, "Ba–Ba": 3.85}, "lowest_mixture_of_other_formulas": [{"formula": "Ba3CoSb2O9", "space_group": "P6_3/mmc", "share_of_atoms": 0.75, "formation_energy_eV_per_atom": -2.36}, {"formula": "BaCoO3", "space_group": "P6_3/mmc", "share_of_atoms": 0.25, "formation_energy_eV_per_atom": -1.956, "structure_is_from": "the Materials Project"}], "energy_above_that_mixture_meV_per_atom": -9}, "notes_on_the_results": {"notes": ["The relaxed crystal is itself among the listed phases, one built by analogy with a form of Ba₂CoIrO₆.", "Occupations of the d shells' natural orbitals, out of 1 for each spin, with U = 2.3 eV on Co: Co1, majority 1.00 × 3, 0.99, 0.98 and minority 1.00, 0.36, 0.18, 0.17 × 2; Co2, 1.00 × 2, 0.99, 0.35, 0.34 in both spins.", "The electrons with a U may settle in several states, and this is the lowest that a search found in this cell.", "In r²SCAN+U, a start with 1 of a cell's 2 Co atoms switched from high to low spin, beside the 1 that is at low spin in the ground state too, relaxes to about 500 meV per switched Co above the ground state.", "In r²SCAN+U, the closest state found with a higher spin on some of its Co lies 727 meV per such Co above the ground state. The balance between spin states depends strongly on the U, so the real crystal may be in another.", "Its competing phases had fewer starts in their searches, so one with Co may have a lower state too, which would raise the energy above the hull."]}, "run_times": {"relaxation_and_ground_state": ["The learned potential PET-OMat, first guess at the structure, which DFT may not use (20 atoms): 9 s on 4 vCPUs (AMD EPYC).", "r²SCAN+U single point, 9 runs (20 atoms, 32 k-points): from 16 s (light settings) to 69 s (spin-polarised) on 4 vCPUs, summing to 5.7 min.", "r²SCAN+U single point, 36 runs (spin-polarised): from 10 s (40 atoms, 12 k-points, light settings) to 82 s (40 atoms, 80 k-points) on 16 vCPUs, summing to 19 min.", "r²SCAN+U search for the lowest filling of the orbitals, 4 runs (spin-polarised, light settings): from 47 s (40 atoms, 9 k-points) to 10 min (20 atoms, 15 k-points) on 4 vCPUs, summing to 26 min.", "r²SCAN+U search for the lowest filling of the orbitals (40 atoms, 9 k-points, spin-polarised, light settings): 11 s on 16 vCPUs (Intel Xeon).", "r²SCAN+U relaxation, 9 runs: from 17 s (20 atoms, 32 k-points, 6 steps) to 2.2 min (20 atoms, 64 k-points, spin-polarised, 9 steps) on 16 vCPUs, summing to 9.9 min.", "r²SCAN+U relaxation, 4 runs (20 atoms): from 47 s to 2.4 min (both of those: 32 k-points, 7 steps) on 4 vCPUs (Intel Xeon), summing to 5.1 min.", "r²SCAN+U single point with band energies, 3 runs (40 atoms, spin-polarised): from 15 s (12 k-points, bands at 12 k-points) to 3.0 min (80 k-points, bands at 56 k-points) on 16 vCPUs (Intel Xeon), summing to 4.9 min.", "r²SCAN+U+SOC single point with band energies (40 atoms, 12 k-points, bands at 12 k-points): 7.3 min on 16 vCPUs (Intel Xeon).", "Together these used 13 vCPU-hours."]}}